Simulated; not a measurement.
{"series": "The resistivity of Si in place of an atom in conductors for wiring", "what_changes": "the conductor, and the site in a compound", "about": "These values are gathered from the members' own records, and the series may have further members that aren't given here. A pair of members is compared in the methods that have both. The methods disagree on it if two put it in opposite orders, each by more than any stated margin, and it's otherwise too close to tell if one is within that margin. Signs are counted likewise. A percentage is null where the mean size is within the margin. Agreement between methods doesn't show that they're right.", "quantities": [{"quantity": "the added resistivity in the dilute limit, in µΩ·cm per at.%, as a mean over directions", "methods_and_checks": ["The cold residual resistivity of a lone relaxed defect, by plane-wave PAW DFT, with no spin–orbit coupling. This method passed its lab check on elemental metals. The main method differed from the measured residual resistivities of 67 solutes and vacancies, in 12 elemental metals, by 30% on average, where our limit for passing is 35%. The 6 vacancies were off by a factor of 1.6 on average (5 too high), and the 12 solutes in cobalt by a factor of 1.6 on average (11 too low). The worst was a magnetic solute, too low by a factor of 4.9 in r²SCAN, but within a quarter in three other functionals. The main method differed from 6 less certain values, among them Ru's only two, by a factor of 2.3 on average. We found no measurement for Rh, Ir or a compound."], "members": [{"member": "Cu: Si on the Cu site", "r²SCAN": 3.35, "PBEsol": 3.15, "RPBE": 3.47, "LAK": 3.76}, {"member": "Al3Sc: Si on the Al site", "r²SCAN": 1.45, "PBEsol": 1.46, "RPBE": 1.64, "LAK": 1.49}, {"member": "Al3Sc: Si on the Sc site", "note": "In r²SCAN it lies 0.4 eV above two separate defects, Si on the Al site and Al on the Sc site, so it's probably only metastable against parting into those.", "r²SCAN": 10.9, "PBEsol": 10.6, "RPBE": 10.6, "LAK": 10.9}, {"member": "CuAl2: Si on the Al site", "r²SCAN": 1.81, "PBEsol": 1.56, "RPBE": 1.5, "LAK": 1.86}, {"member": "CuAl2: Si on the Cu site", "r²SCAN": 3.18, "PBEsol": 2.79, "RPBE": 2.6, "LAK": 3.3}, {"member": "Ir: Si on the Ir site", "r²SCAN": 3.99, "PBEsol": 3.95, "RPBE": 4.0, "LAK": 4.11}, {"member": "Mo: Si on the Mo site", "r²SCAN": 6.15, "PBEsol": 5.59, "RPBE": 5.98, "LAK": 7.14}, {"member": "NiAl: Si on the Al site", "r²SCAN": 0.77, "PBEsol": 0.74, "RPBE": 0.758, "LAK": 0.8}, {"member": "NiAl: Si on the Ni site", "note": "In r²SCAN it lies 0.2 eV above two separate defects, Si on the Al site and Al on the Ni site, so it's probably only metastable against parting into those.", "r²SCAN": 4.52, "PBEsol": 4.39, "RPBE": 4.41, "LAK": 4.66}, {"member": "Rh: Si on the Rh site", "r²SCAN": 3.34, "PBEsol": 3.38, "RPBE": 3.4, "LAK": 3.34}, {"member": "Ru: Si on the Ru site", "r²SCAN": 7.57, "PBEsol": 7.59, "RPBE": 7.65, "LAK": 7.68}, {"member": "RuAl: Si on the Al site", "r²SCAN": 0.502, "PBEsol": 0.473, "RPBE": 0.488, "LAK": 0.555}, {"member": "RuAl: Si on the Ru site", "note": "In r²SCAN it lies 1.0 eV above two separate defects, Si on the Al site and Al on the Ru site, so it's probably only metastable against parting into those.", "r²SCAN": 7.83, "PBEsol": 8.02, "RPBE": 8.05, "LAK": 7.57}, {"member": "Ta: Si on the Ta site", "r²SCAN": 5.41, "PBEsol": 5.12, "RPBE": 5.45, "LAK": 5.97}, {"member": "Al3Ti: Si on the Al site 2b", "r²SCAN": 2.01, "PBEsol": 2.02, "RPBE": 2.0, "LAK": 1.99}, {"member": "Al3Ti: Si on the Al site 4d", "r²SCAN": 1.3, "PBEsol": 1.33, "RPBE": 1.34, "LAK": 1.31}, {"member": "Al3Ti: Si on the Ti site", "note": "In r²SCAN it lies 1.0 eV above two separate defects, Si on the Al site 2b and Al on the Ti site, so it's probably only metastable against parting into those.", "r²SCAN": 30.7, "PBEsol": 31.4, "RPBE": 31.9, "LAK": 30.0}, {"member": "Al3Zr: Si on the Al site 4c", "r²SCAN": 1.68, "PBEsol": 1.65, "RPBE": 1.71, "LAK": 1.75}, {"member": "Al3Zr: Si on the Al site 4d", "r²SCAN": 2.25, "PBEsol": 2.2, "RPBE": 2.31, "LAK": 2.32}, {"member": "Al3Zr: Si on the Al site 4e", "r²SCAN": 3.36, "PBEsol": 3.33, "RPBE": 3.45, "LAK": 3.42}, {"member": "Al3Zr: Si on the Zr site", "note": "In r²SCAN it lies 0.2 eV above two separate defects, Si on the Al site 4e and Al on the Zr site, so it's probably only metastable against parting into those.", "r²SCAN": 24.2, "PBEsol": 23.9, "RPBE": 23.9, "LAK": 23.5}, {"member": "Al: Si on the Al site", "r²SCAN": 0.717, "PBEsol": 0.558, "RPBE": 0.566, "LAK": 0.719}, {"member": "Co: Si on the Co site"}, {"member": "CoAl: Si on the Al site"}, {"member": "CoAl: Si on the Co site"}, {"member": "CuAl: Si on the Al site 2d", "r²SCAN": 2.07, "PBEsol": 1.97, "RPBE": 2.17, "LAK": 2.08}, {"member": "CuAl: Si on the Al site 4i (number 1)", "r²SCAN": 2.01, "PBEsol": 1.96, "RPBE": 2.44, "LAK": 2.06}, {"member": "CuAl: Si on the Al site 4i (number 2)", "r²SCAN": 1.56, "PBEsol": 1.5, "RPBE": 1.71, "LAK": 1.61}, {"member": "CuAl: Si on the Cu site 2a", "r²SCAN": 7.09, "PBEsol": 6.87, "RPBE": 7.02, "LAK": 7.44}, {"member": "CuAl: Si on the Cu site 4i (number 1)", "r²SCAN": 7.36, "PBEsol": 7.15, "RPBE": 7.76, "LAK": 7.53}, {"member": "CuAl: Si on the Cu site 4i (number 2)", "r²SCAN": 7.38, "PBEsol": 7.24, "RPBE": 7.84, "LAK": 7.49}, {"member": "IrAl: Si on the Al site", "r²SCAN": 1.1, "PBEsol": 1.02, "RPBE": 1.04, "LAK": 1.18}, {"member": "IrAl: Si on the Ir site", "note": "Spin–orbit coupling, which these values lack, raises the small cell's by 31%.", "r²SCAN": 39.3, "PBEsol": 35.8, "RPBE": 34.5, "LAK": 41.0}, {"member": "Mo3Al: Si on the Al site", "r²SCAN": 1.18, "PBEsol": 1.02, "RPBE": 1.17, "LAK": 1.58}, {"member": "Mo3Al: Si on the Mo site", "note": "In r²SCAN it lies 0.6 eV above two separate defects, Si on the Al site and Al on the Mo site, so it's probably only metastable against parting into those.", "r²SCAN": 29.7, "PBEsol": 29.9, "RPBE": 30.1, "LAK": 29.4}, {"member": "Nb: Si on the Nb site", "r²SCAN": 4.97, "PBEsol": 4.78, "RPBE": 4.97, "LAK": 5.34}, {"member": "Ni2Al3: Si on the Al site 1a", "r²SCAN": 1.47, "PBEsol": 1.39, "RPBE": 1.45, "LAK": 1.36}, {"member": "Ni2Al3: Si on the Al site 2d", "r²SCAN": 1.68, "PBEsol": 1.56, "RPBE": 1.63, "LAK": 1.63}, {"member": "Ni2Al3: Si on the Ni site", "r²SCAN": 12.6, "PBEsol": 11.4, "RPBE": 11.5, "LAK": 12.0}, {"member": "Ni3Al: Si on the Al site"}, {"member": "Ni3Al: Si on the Ni site"}, {"member": "RhAl: Si on the Al site", "r²SCAN": 1.48, "PBEsol": 1.43, "RPBE": 1.53, "LAK": 1.47}, {"member": "RhAl: Si on the Rh site", "r²SCAN": 41.0, "PBEsol": 38.5, "RPBE": 37.7, "LAK": 42.0}, {"member": "Ru2Al3: Si on the Al site 2a", "r²SCAN": 2.02, "PBEsol": 1.92, "RPBE": 1.98, "LAK": 2.13}, {"member": "Ru2Al3: Si on the Al site 4e", "r²SCAN": 4.72, "PBEsol": 4.78, "RPBE": 5.01, "LAK": 4.9}, {"member": "Ru2Al3: Si on the Ru site", "note": "In r²SCAN it lies 0.9 eV above two separate defects, Si on the Al site 4e and Al on the Ru site, so it's probably only metastable against parting into those.", "r²SCAN": 56.3, "PBEsol": 55.5, "RPBE": 56.9, "LAK": 57.9}, {"member": "TiAl: Si on the Al site"}, {"member": "TiAl: Si on the Ti site"}, {"member": "W: Si on the W site", "note": "Spin–orbit coupling, which these values lack, raises the small cell's by 50%.", "r²SCAN": 8.49, "PBEsol": 7.18, "RPBE": 7.92, "LAK": 11.0}, {"member": "Ag: Si on the Ag site", "r²SCAN": 5.49, "PBEsol": 4.96, "RPBE": 5.67, "LAK": 6.75}, {"member": "Au: Si on the Au site", "r²SCAN": 5.3, "PBEsol": 5.21, "RPBE": 5.65, "LAK": 5.93}, {"member": "Ni: Si on the Ni site"}, {"member": "Pd: Si on the Pd site"}, {"member": "Pt: Si on the Pt site"}, {"member": "V: Si on the V site"}]}]}